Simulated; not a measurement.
{"material": "amorphous La₇₀Al₂₃Hf₇ oxynitride with 17% N", "family": "amorphous high-κ oxides", "design": {"base": "La", "second": "Al", "second_percent": 23, "third": "Hf", "third_percent": 7, "fourth": null, "fourth_percent": 0, "nitrogen": 17}, "nominal_atomic_percent": {"Al": 9.52, "Hf": 2.9, "La": 28.99, "N": 9.96, "O": 48.63}, "method": "One cell of this glass, which learned potentials quenched from the melt and DFT then relaxed. One cell's values scatter about the glass's. Springs kept the hot anions from pairing. So fast a quench leaves more disorder than a real glass has, and the composition may really crystallise or unmix. VASP then calculated the cells in r²SCAN+rVV10 at one k-point, without spin. A cell counts as relaxed if no force is over 0.15 eV/Å. A learned potential proposes how the ions follow a strain or a field, and directions in which it slides are pinned. That can leave one cell's modulus a fifth too high. The moduli are Voigt's averages, an upper bound. Neighbours are counted within 1.32 times the cation's usual distance to its three nearest anions, and their means are over the cations. The mean bond length averages each kind of bond's median. The formation energy is from the elements' crystals and molecules, whose runs had their own cutoff and k-meshes, with no correction. The electrons' responses are plain r²SCAN's. The spectrum is of independent electrons on a finer mesh, with the empty bands raised by HSE06's shift. Tauc's line is fitted where α is 30,000 to 200,000 per cm, and no gap is given where it ends well below the cells' lowest transitions. The index is at 633 nm, from ε∞ in a finite field, with that spectrum's dispersion.", "check_against_measurements": {"summary": "Against measurements on dense films and bulk glasses of oxides and oxynitrides, this method's mean error, and its root-mean-square error in a change, were: density 1% low and 5% (45 cases); Young's modulus 18% low and 21% (29 cases); index 1% high and 3% (34 cases); dielectric constant κ 3% low and 37% (76 cases); Tauc gap 13% low and 23% (31 cases, and 1 with no value). Over amorphous materials of all sorts, they were 1% high and 2% for 50 bond lengths, and 1% high and 13% for 53 coordination numbers. No formation energy or thermal conductivity was compared.", "properties": {"density": {"bar": "met", "least_change_taken_as_resolved": "12%"}, "Young's modulus": {"bar": "missed, with an error in a change of 21% (23% among films), against a bar of 11% and 64% for predicting no change", "least_change_taken_as_resolved": "26%"}, "refractive index": {"bar": "missed, with an error in a change of 4.1% among films, against a bar of 3.5% and 19% for predicting no change", "least_change_taken_as_resolved": "7%"}, "dielectric constant κ": {"bar": "missed, with an error in a change of 37% (45% among films), against a bar of 15% and 90% for predicting no change", "least_change_taken_as_resolved": "57%"}, "Tauc gap": {"bar": "missed, with an error in a change of 23%, against a bar of 9% and 39% for predicting no change", "least_change_taken_as_resolved": "26%"}, "mean bond length": {"bar": "missed, with an error in a change of 2.7% among films, against a bar of 2% and 22% for predicting no change", "least_change_taken_as_resolved": "4%"}, "mean coordination number": {"bar": "missed, with an error in a change of 13% (15% among films), against a bar of 10% and 69% for predicting no change", "least_change_taken_as_resolved": "17%"}}}, "known_limit": "In the comparison with measurements, five of nine films with much La or Zr had a calculated κ of 1.6 to 1.8 times the measured one, though two of LaLuO₃ had a third too little. So a rise in κ that comes from adding either may not be real.", "atoms_in_the_cell": {"Al": 10, "Hf": 3, "La": 28, "N": 10, "O": 48}, "density_g_per_cm3": 5.593, "youngs_modulus_gpa": 75.696, "mean_coordination": 5.659, "mean_bond_length_angstrom": 2.334, "formation_energy_ev_per_atom": -3.174, "bulk_modulus_gpa": 75.381, "shear_modulus_gpa": 28.401, "failures": [], "structure_from_the_learned_potential": {"cubic_cell_side_angstrom": 11.817, "positions_angstrom": {"Al": [[8.415, 1.212, 5.401], [1.577, 8.547, 10.098], [6.788, 6.321, 4.919], [5.752, 5.443, 7.616], [4.658, 0.85, 10.048], [8.085, 2.795, 0.672], [9.689, 5.326, 0.889], [5.154, 8.439, 6.464], [8.181, 4.822, 10.015], [2.615, 10.3, 5.458]], "Hf": [[0.641, 5.283, 2.972], [6.436, 5.433, 1.642], [3.094, 6.579, 8.656]], "La": [[9.6, 4.928, 6.381], [8.268, 8.06, 11.702], [8.43, 8.388, 6.802], [11.799, 10.832, 11.616], [11.118, 2.323, 8.502], [5.914, 8.7, 2.7], [10.325, 2.799, 3.306], [1.948, 4.124, 6.523], [0.327, 7.743, 6.666], [5.58, 0.929, 1.276], [3.48, 6.91, 0.218], [1.431, 2.486, 11.603], [6.306, 3.258, 4.448], [11.161, 10.822, 4.972], [7.527, 2.625, 8.102], [8.185, 11.581, 10.45], [1.785, 0.938, 3.118], [4.819, 4.035, 10.283], [8.867, 11.151, 2.378], [4.096, 1.74, 6.916], [6.101, 11.123, 5.238], [9.873, 7.544, 3.371], [5.255, 9.592, 9.448], [1.642, 11.532, 8.386], [11.262, 5.656, 9.604], [1.297, 8.757, 2.381], [3.5, 3.918, 2.696], [3.318, 6.881, 4.438]], "N": [[1.619, 1.828, 7.319], [9.252, 5.934, 11.038], [2.884, 5.419, 10.294], [1.086, 3.367, 2.252], [6.609, 5.178, 9.188], [3.387, 8.288, 9.859], [6.253, 8.093, 5.076], [6.66, 1.417, 6.062], [6.77, 4.913, 6.159], [5.72, 5.711, 3.464]], "O": [[3.868, 1.834, 11.257], [9.58, 3.569, 1.184], [1.348, 0.371, 1.032], [9.502, 10.402, 0.103], [9.299, 4.167, 8.725], [4.664, 4.875, 0.782], [8.556, 6.675, 5.058], [10.902, 4.859, 4.289], [6.028, 9.776, 7.234], [3.923, 1.669, 2.521], [6.741, 3.334, 1.758], [2.299, 6.5, 6.694], [2.138, 4.901, 4.379], [10.245, 8.82, 5.58], [1.712, 10.529, 3.959], [6.362, 11.068, 2.781], [11.797, 3.587, 10.312], [6.08, 7.306, 0.72], [0.567, 9.884, 9.623], [1.065, 7.292, 8.927], [8.033, 1.023, 0.752], [5.444, 1.99, 8.97], [10.899, 9.71, 2.881], [10.029, 6.981, 7.643], [4.126, 4.644, 7.843], [7.547, 9.323, 9.915], [8.235, 8.891, 2.188], [9.06, 1.073, 8.871], [5.782, 11.596, 10.913], [11.083, 6.127, 1.663], [1.303, 8.57, 0.037], [11.165, 0.725, 3.442], [0.4, 0.815, 10.161], [7.642, 3.315, 10.887], [5.019, 7.149, 7.659], [4.1, 3.074, 5.026], [1.163, 10.103, 6.503], [9.491, 2.403, 6.161], [3.877, 11.582, 8.931], [8.268, 1.778, 3.718], [8.673, 11.275, 5.186], [8.389, 6.024, 1.895], [3.626, 8.496, 2.668], [2.278, 6.203, 2.124], [0.69, 7.323, 4.13], [3.75, 11.624, 5.634], [11.716, 4.607, 7.449], [3.585, 8.89, 5.802]]}}, "structure_relaxed_by_dft": {"cubic_cell_side_angstrom": 11.848, "positions_angstrom": {"Al": [[8.422, 1.214, 5.374], [1.59, 8.569, 10.119], [6.809, 6.31, 4.926], [5.765, 5.451, 7.624], [4.677, 0.847, 10.075], [8.063, 2.818, 0.721], [9.702, 5.343, 0.901], [5.178, 8.446, 6.48], [8.2, 4.833, 10.059], [2.628, 10.318, 5.481]], "Hf": [[0.66, 5.294, 2.986], [6.45, 5.457, 1.637], [3.118, 6.603, 8.674]], "La": [[9.642, 4.941, 6.395], [8.3, 8.1, 11.75], [8.449, 8.4, 6.803], [11.822, 10.852, 11.629], [11.15, 2.338, 8.563], [5.957, 8.693, 2.736], [10.361, 2.816, 3.331], [1.949, 4.142, 6.547], [0.337, 7.738, 6.675], [5.583, 0.894, 1.301], [3.511, 6.948, 0.229], [1.447, 2.465, 11.631], [6.304, 3.249, 4.439], [11.207, 10.83, 4.97], [7.544, 2.656, 8.075], [8.184, 11.654, 10.5], [1.782, 0.95, 3.124], [4.853, 4.034, 10.31], [8.887, 11.195, 2.405], [4.116, 1.751, 6.934], [6.092, 11.147, 5.263], [9.914, 7.566, 3.382], [5.275, 9.622, 9.459], [1.657, 11.559, 8.414], [11.27, 5.688, 9.627], [1.322, 8.802, 2.382], [3.51, 3.939, 2.659], [3.357, 6.887, 4.445]], "N": [[1.594, 1.848, 7.375], [9.272, 5.969, 11.071], [2.956, 5.473, 10.328], [1.077, 3.361, 2.275], [6.646, 5.146, 9.173], [3.404, 8.321, 9.879], [6.271, 8.071, 5.102], [6.662, 1.412, 6.053], [6.784, 4.904, 6.163], [5.723, 5.741, 3.458]], "O": [[3.859, 1.858, 11.246], [9.568, 3.589, 1.216], [1.348, 0.324, 1.043], [9.526, 10.474, 0.11], [9.337, 4.161, 8.785], [4.695, 4.898, 0.761], [8.576, 6.67, 5.053], [10.966, 4.861, 4.336], [6.054, 9.78, 7.249], [3.917, 1.691, 2.495], [6.727, 3.357, 1.81], [2.322, 6.521, 6.701], [2.168, 4.913, 4.382], [10.28, 8.832, 5.592], [1.737, 10.561, 3.979], [6.352, 11.089, 2.809], [0.019, 3.619, 10.348], [6.101, 7.347, 0.722], [0.569, 9.896, 9.626], [1.081, 7.299, 8.962], [8.011, 1.048, 0.766], [5.493, 1.967, 8.995], [10.936, 9.734, 2.878], [10.05, 7.006, 7.665], [4.139, 4.649, 7.857], [7.561, 9.378, 9.984], [8.261, 8.93, 2.221], [9.069, 1.078, 8.882], [5.768, 11.622, 10.974], [11.097, 6.121, 1.692], [1.29, 8.592, 0.023], [11.194, 0.739, 3.467], [0.369, 0.815, 10.193], [7.613, 3.388, 10.986], [5.038, 7.156, 7.668], [4.108, 3.059, 5.037], [1.179, 10.111, 6.527], [9.466, 2.445, 6.129], [3.885, 11.614, 8.963], [8.29, 1.768, 3.686], [8.718, 11.315, 5.165], [8.396, 6.056, 1.892], [3.655, 8.503, 2.652], [2.282, 6.207, 2.112], [0.707, 7.357, 4.123], [3.751, 11.652, 5.686], [11.755, 4.655, 7.477], [3.626, 8.919, 5.792]]}}, "run_times": ["melt and quench on the learned potential PET-MAD-S 1.6 (with VASP's single points, to correct its pressure), 6 runs (99 to 104 atoms): 7,066 to 13,820 s each on 4 vCPUs (AMD EPYC).", "r²SCAN+rVV10 relaxation in VASP, 6 runs (99 to 104 atoms): 548 to 3,803 s each on 16 vCPUs (AMD EPYC, Intel Xeon).", "r²SCAN response to a field in VASP, 4 runs (99 to 104 atoms): 3,234 to 5,434 s each on 16 vCPUs (AMD EPYC, Intel Xeon).", "r²SCAN+rVV10 force constants in VASP, 4 runs (99 to 104 atoms): 1,208 to 1,688 s each on 16 vCPUs (AMD EPYC, Intel Xeon).", "r²SCAN+rVV10 elastic constants in VASP, 6 runs (99 to 104 atoms): 2,039 to 4,513 s each on 16 vCPUs (AMD EPYC, Intel Xeon).", "HSE06 levels in VASP, 4 runs (99 to 104 atoms): 453 to 599 s each on 16 vCPUs (AMD EPYC, Intel Xeon).", "r²SCAN optical spectrum in VASP, 4 runs (99 to 104 atoms): 1,643 to 2,189 s each on 16 vCPUs (AMD EPYC).", "r²SCAN response to a field in VASP (again, by damped steps, as the Born charges had missed their sum rule) (104 atoms): 8,112 s on 16 vCPUs (AMD EPYC)."]}